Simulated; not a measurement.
{"formula": "Na3POS3", "space_group": "Cmc2_1", "property": "surface energy and band edges", "of": {"face": "(1 0 0)", "termination": "Na, with S at 0.22 Å beneath it as cut"}, "method": {"name": "r²SCAN on a slab, with HSE06 for the band edges that are marked so", "program": "dft", "known_error": "In our tests on ten faces, ionisation energies were on average 0.4 eV off in HSE06 and 0.8 in r²SCAN, and up to 1.1 and 1.7 too low (MgO), and seven faces' affinities 0.3 and 0.4 eV off on average, and up to 0.9 and 1.2; the surface energy is untested."}, "notes": ["The band edges are the crystal's own, and leave out the face's states in the gap.", "The cut breaks 17.6 Na–S (2.84 to 3.11 Å) bonds per nm², for the two new faces together.", "The slab is bare and stoichiometric. A learned potential (PET-OMat) chose its cut and starting positions, from which r²SCAN relaxed it, with its middle held. A reconstruction may have been missed.", "The remaining notes are on the crystal's structure and ground state.", "The gap in r²SCAN is typically 20 to 30% too narrow, by our tests."], "values": {"surface_energy_J_per_m2": 0.26, "ionisation_energy_eV": 5.52, "electron_affinity_eV": 2.1, "ionisation_energy_hse06_eV": 5.98, "electron_affinity_hse06_eV": 1.9, "gap_at_face_eV": 3.23, "filled_surface_states_above_valence_top_eV": 0.19, "tensile_surface_stress_averaged_over_directions_N_per_m": 0.2, "outer_atoms_move_out_from_slab_middle_A": {"Na": -0.27}}, "structure": {"cell": {"a": 9.51, "b": 11.568, "c": 5.89}, "sites": [["Na", "4a", 0, 0.1293, 0], ["Na", "8b", 0.202, 0.3825, 0.0459], ["P", "4a", 0, 0.2942, 0.4355], ["O", "4a", 0, 0.3033, 0.1765], ["S", "4a", 0, 0.1199, 0.5208], ["S", "8b", 0.1792, 0.3674, 0.5626]], "relaxed_in": "r²SCAN", "starting_structure": "a measured one from the Crystallography Open Database", "slab": {"atoms": 80, "thickness_A": 23.8, "surface_cell": {"a": 5.89, "b": 11.57, "gamma": 90.0}}}, "ground_state": {"method": "r²SCAN", "program": "dft", "energy_above_hull_meV_per_atom": 0, "magnetic_order": "none"}, "run_times": {"this_property": ["The learned potential PET-OMat, first guess at the structure, which DFT may not use (16 atoms): 12 s on 4 vCPUs (AMD EPYC).", "The learned potential PET-OMat, screening and relaxations of candidate slabs, 3 runs (at most 128 atoms): from 2.4 min (1 face) to 8.4 min (12 faces) on 16 vCPUs (AMD EPYC), summing to 13 min.", "r²SCAN relaxation in a fixed cell, 6 runs (cell with vacuum): from 13 s (32 atoms, 6 k-points, 4 steps) to 33 s (80 atoms, 6 k-points, 5 steps) on 16 vCPUs (AMD EPYC), summing to 2.3 min.", "r²SCAN single point, 7 runs: from 9 s (16 atoms, 48 k-points) to 39 s (48 atoms, 6 k-points, cell with vacuum) on 4 vCPUs (AMD EPYC), summing to 2.6 min.", "r²SCAN single point, 5 runs (cell with vacuum): from 13 s (32 atoms, 12 k-points) to 29 s (80 atoms, 8 k-points) on 16 vCPUs (AMD EPYC), summing to 1.7 min.", "r²SCAN single point with band energies, 3 runs (cell with vacuum): from 43 s (48 atoms, 12 k-points, bands at 18 k-points) to 85 s (80 atoms, 8 k-points, bands at 18 k-points) on 16 vCPUs (AMD EPYC), summing to 3.2 min.", "r²SCAN single point with band energies, 2 runs (16 atoms, bands at 1 k-point): 7 s (16 k-points) and 10 s (36 k-points) on 4 vCPUs (AMD EPYC).", "HSE06 single point with band energies (16 atoms, 16 k-points, bands at 1 k-point): 19 s on 16 vCPUs (AMD EPYC).", "HSE06 single point, 3 runs (6 k-points, cell with vacuum): from 42 s (32 atoms) to 1.8 min (48 atoms) on 16 vCPUs (AMD EPYC), summing to 3.4 min.", "Together these used 6.7 vCPU-hours.", "These runs were for 3 cuts of its faces together."]}}